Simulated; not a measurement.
{"formula": "Ca2ScRhO6", "space_group": "P2_1/c", "property": "relaxed structure and formation energy", "method": {"name": "r²SCAN", "program": "dft", "known_error": "On oxides and halides in our tests, it missed measured formation enthalpies by 0.07 eV per atom and volumes by 1% on average. Its competing phases and elements may have used any of our builds. Put on one zero, their energies agreed within 0.13 meV per atom in nine of ten, but about one magnetic run in fifty ended in another state."}, "notes": ["A learned potential took the relaxation's first steps, and DFT finished it. No distortion of lower symmetry was looked for, except any that an order of spins or orbitals brings, so the crystal may be unstable against one.", "The hull is built from a list of measured and predicted phases of these elements, in the same method. Most of those were relaxed by a learned potential and then loosely by DFT, which in a few left the potential's cell as it was.", "In our tests the cohesive energies of 22 transition metals missed by 0.4 eV per atom on average, and a compound carries its elements' errors in proportion.", "The states at the Fermi level are averaged over about 0.1 eV.", "A label such as O1 counts that element's sites, in the structure's order.", "The formation energy is relative to fcc Ca, hcp Sc (ferromagnetic in r²SCAN, unlike the real metal; the moments lower that metal by about 40 meV per Sc atom), fcc Rh and O₂ molecules.", "Our list of phases has no other structure of this formula, so none was compared.", "Without a U, r²SCAN can turn an insulating oxide or halide with moments into a metal.", "The calculation leaves out spin–orbit coupling, which is strong on Rh, and can change or remove the moments, and with them the order and any gap.", "r²SCAN can give a metal moments that are too large, or that the real one lacks, and can choose the wrong order."], "values": {"formation_energy_eV_per_atom": -2.583, "energy_above_hull_meV_per_atom": 9, "cohesive_energy_eV_per_atom": 5.65, "band_gap_eV": 0.0, "states_at_fermi_level_per_eV_per_atom": 0.35, "unenhanced_sommerfeld_coefficient_mJ_per_K2_per_mol_of_atoms": 0.83, "density_g_per_cm3": 4.57, "volume_Å3_per_atom": 11.77, "magnetic_order": "ferromagnetic", "kind_of_order_is_decided_in_this_method": true, "net_moment_μB_per_formula_unit": 2.0, "dimensions_of_bonding": 3, "is_polar": false, "nearest_neighbours_Å": {"Rh–O": 1.95, "Sc–O": 2.07, "Ca–O": 2.33}, "neighbours": {"Ca": "8 O at 2.33 to 2.73 Å [1 more O at 3.18 Å]", "Sc": "6 O (2 at 2.07 and 4 at 2.08 Å) [ScO₆ octahedron]", "Rh": "6 O (4 at 1.95 and 2 at 1.96 Å) [RhO₆ octahedron]", "O1": "1 Rh at 1.95 Å, 1 Sc at 2.07 Å (Rh–O–Sc 150°) and 2 Ca at 2.33 and 2.40 Å", "O2": "1 Rh at 1.95 Å, 1 Sc at 2.08 Å (Rh–O–Sc 150°) and 3 Ca (1 at 2.36, 1 at 2.59 and 1 at 2.73 Å)", "O3": "1 Rh at 1.96 Å, 1 Sc at 2.08 Å (Rh–O–Sc 149°) and 3 Ca (1 at 2.37, 1 at 2.58 and 1 at 2.72 Å)"}, "shortest_distances_of_other_pairs_Å": {"Ca–Sc": 3.16, "Ca–Rh": 3.16, "Ca–Ca": 3.8, "Sc–Rh": 3.88}, "lowest_mixture_of_other_formulas": [{"formula": "Ca5Rh3O12", "space_group": "P-62m", "share_of_atoms": 0.667, "formation_energy_eV_per_atom": -2.113, "structure_is_from": "our own calculations"}, {"formula": "CaSc2O4", "space_group": "Pnma", "share_of_atoms": 0.233, "formation_energy_eV_per_atom": -3.692, "structure_is_from": "the Materials Project"}, {"formula": "Sc2O3", "space_group": "Ia-3", "share_of_atoms": 0.083, "formation_energy_eV_per_atom": -3.857, "structure_is_from": "the Materials Project"}, {"formula": "O2", "space_group": "C2/m", "share_of_atoms": 0.017, "formation_energy_eV_per_atom": -0.028, "structure_is_from": "the Materials Project"}], "energy_above_that_mixture_meV_per_atom": 9}, "structure": {"cell": {"a": 5.427, "b": 5.593, "c": 9.44, "beta": 124.74}, "sites": [["Ca", "4e", 0.2632, 0.0546, 0.7498], ["Sc", "2a", 0, 0, 0], ["Rh", "2d", 0.5, 0, 0.5], ["O", "4e", 0.1657, 0.0282, 0.2581], ["O", "4e", 0.2572, 0.6966, 0.0472], ["O", "4e", 0.3572, 0.2118, 0.0498]], "relaxed_in": "r²SCAN", "before_relaxation": {"source": "a calculated one from the Alexandria database", "space_group": "P2_1/c", "cell": {"a": 5.486, "b": 5.659, "c": 9.55, "beta": 124.72}, "sites": [["Ca", "4e", 0.263, 0.0551, 0.7495], ["Sc", "2a", 0, 0, 0], ["Rh", "2d", 0.5, 0, 0.5], ["O", "4e", 0.1618, 0.0303, 0.257], ["O", "4e", 0.2566, 0.697, 0.0488], ["O", "4e", 0.3586, 0.2101, 0.0511]]}}, "notes_on_the_results": {"notes": ["Through its 8 O, Ca shares faces with 1 Sc and 1 Rh, edges with 4 Ca, 2 Sc and 2 Rh, and corners with 6 Ca, 1 Sc and 1 Rh. Through its 6 O, Sc shares faces with 2 Ca, edges with 4 Ca, and corners with 2 Ca and 6 Rh. Through its 6 O, Rh shares faces with 2 Ca, edges with 4 Ca, and corners with 2 Ca and 6 Sc."]}, "run_times": {"relaxation_and_ground_state": ["The learned potential PET-MAD, first guess at the structure, which DFT may not use (20 atoms): 16 s on 4 vCPUs (AMD EPYC).", "r²SCAN single point, 2 runs (20 atoms): 19 s (120 k-points, light settings) and 22 s (36 k-points, spin-polarised) on 4 vCPUs (AMD EPYC).", "r²SCAN single point, 19 runs (spin-polarised): from 10 s (20 atoms, 120 k-points, light settings) to 3.8 min (40 atoms, 240 k-points) on 16 vCPUs, summing to 18 min.", "r²SCAN relaxation, 6 runs (spin-polarised): from 33 s (20 atoms, 168 k-points, 6 steps) to 5.3 min (40 atoms, 196 k-points, 8 steps) on 16 vCPUs (AMD EPYC), summing to 17 min.", "r²SCAN single point with band energies, 3 runs (20 atoms, 480 k-points, spin-polarised): from 49 s (bands at 25 k-points) to 67 s (bands at 272 k-points) on 16 vCPUs, summing to 2.9 min.", "Together these used 10 vCPU-hours."]}}